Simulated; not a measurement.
{"series": "Substitutional Se at the 90° Shockley partial (single period) in diamond-cubic elements", "what_changes": "the host", "about": "These values are gathered from the members' own records, and the series may have further members that aren't given here. A pair of members is compared in the methods that have both. The methods disagree on it if two put it in opposite orders, each by more than any stated margin, and it's otherwise too close to tell if one is within that margin. Signs are counted likewise. A percentage is null where the mean size is within the margin. Agreement between methods doesn't show that they're right.", "quantities": [{"quantity": "the binding energy at the best place found, with the Fermi level at mid-gap unless a note says otherwise, in eV (positive for attraction)", "methods_and_checks": ["Plane-wave PAW DFT, on periodic arrays of dislocations 1 to 4 nm apart. r²SCAN relaxed the structures, and the other methods are single points. This kind of calculation missed its small check against measurements. In Si, r²SCAN binds neutral O 44% and neutral B 90% more strongly than measured, and neutral Au 53% more weakly, though measurements average over sites. A weaker check of sites, mostly against images of nitride alloys, passed with 9 of 10: in eight cases in GaN, AlN and diamond (four from one experiment) r²SCAN puts the solute on the observed side of the core, as its size alone would, and in GaN it picks the dislocation that gathers more Al, but not the one that gathers more Mg. Binding energies in other hosts, and the charge levels, are unchecked."], "members": [{"member": "Si", "note": "Its charge is 0 at the core and +1 in the perfect crystal. Its record lists doubts.", "r²SCAN": 1.26, "HSE06": 1.24, "dielectric-dependent r²SCAN hybrid": 1.28}, {"member": "Ge", "note": "Its charge is 0 at the core and +1 in the perfect crystal. Its record lists doubts.", "r²SCAN": 1.57, "HSE06": 1.62, "dielectric-dependent r²SCAN hybrid": 1.59}], "agreement": {"margin": 0.03, "all methods": {"on_each_member's_sign": {"agree": 2, "disagree": 0}, "on_each_pair's_order": {"agree": 1, "disagree": 0}}, "HSE06 against r²SCAN": {"on_each_member's_sign": {"agree": 2, "disagree": 0}, "on_each_pair's_order": {"agree": 1, "disagree": 0}, "mean_difference": 0.015, "mean_absolute_difference_as_percent_of_the_mean_size": 2.5, "mean_absolute_difference_in_changes_between_members_as_percent_of_their_mean_size": 22.6}, "dielectric-dependent r²SCAN hybrid against r²SCAN": {"on_each_member's_sign": {"agree": 2, "disagree": 0}, "on_each_pair's_order": {"agree": 1, "disagree": 0}, "mean_difference": 0.02, "mean_absolute_difference_as_percent_of_the_mean_size": 1.4, "mean_absolute_difference_in_changes_between_members_as_percent_of_their_mean_size": 0.0}}}]}